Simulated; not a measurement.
{"formula": "KPF6", "space_group": "R-3", "property": "lattice thermal conductivity", "of": {"temperature_K": 300}, "method": {"name": "the phonons' Boltzmann equation with three-phonon, four-phonon and isotope scattering, and wave-like tunnelling between branches, on forces from r²SCAN", "program": "The DFT code, phono3py 4.13 and FourPhonon 1.3, with our own scripts for the force constants", "known_error": "In our tests near 300 K, some in PBEsol, crystals that were too anharmonic for this method or had imaginary modes came out at 0.3 to 4 times the measured value."}, "notes": ["The crystal is taken as perfectly ordered, and any mixing of its elements on one kind of site, as in a solid solution, would usually lower the conductivity, and greatly if their masses differ widely.", "Wavevectors q are in the reciprocal axes of the conventional cell.", "The remaining notes are on the crystal's structure and ground state.", "The gap of a halide in r²SCAN is typically 25 to 35% too narrow, by our tests."], "caution": "Some of these results are doubtful; see the notes after them.", "structure": {"cell": {"a": 7.142, "c": 7.031}, "sites": [["K", "3a", 0, 0, 0], ["P", "3b", 0, 0, 0.5], ["F", "18f", 0.0707, 0.2092, 0.6337]], "relaxed_in": "r²SCAN", "starting_structure": "a calculated one from the Materials Project"}, "values": {"conductivity_W_per_m_K": null}, "ground_state": {"method": "r²SCAN", "program": "dft", "energy_above_hull_meV_per_atom": 0, "magnetic_order": "none"}, "notes_on_the_results": {"notes": ["The conductivity isn't settled, since the calculation gives its phonons a mean width of 15.6% of their frequencies, counting none as over 100%, which is too wide for the method, whose limit is 8%. That width may be the method's error, since the crystal has stiff bonds, with phonons up to 908 cm⁻¹, and where such bonds swing, as in a molecular ion, this method can overstate four-phonon scattering. Without four-phonon scattering, whose calculated rates are unsure once they are so high, the mean width would be 2.8%. The fitted force constants give no imaginary phonon.", "The solution itself came to 0.65 W/(m K), as a mean over directions. That and the figures below may be far off, and count as no values. In our tests, crystals that were too anharmonic mostly came out at 0.4 to 0.9 times their measured conductivities, but CuI at 4 times. The force constants were fitted to the forces in 170 randomly displaced supercells, with Born charges found by perturbation theory with r²SCAN.", "By direction, the solution came to 0.63 W/(m K) in the plane of a and b, and 0.70 along c.", "The heat capacity is 2.34 MJ/(m³ K). In displacements as large as classical thermal motion's, the cubic forces are 13% of the harmonic ones. The strongest bonds set that figure, which says little of a loosely held atom. Over all the modes, most of which carry little heat, the phonons' widths are on average 15.6% of their frequencies, and would be 2.8% without four-phonon scattering. Four-phonon collisions make 45% of the scattering of those that carry the heat.", "Half of the heat is carried by phonons below 45 cm⁻¹, and nine tenths below 544, in a spectrum that reaches 908 and whose widest gap runs from 576 to 727. Half is carried by free paths of over 2.5 nm, in modes that hold 1.6% of the heat capacity. Half is carried by phonons that are faster than 1.9 km/s, and half by those that live longer than 1.3 ps. These medians follow whichever modes still carry the heat, so more scattering can raise them.", "By frequency, in steps of 100 cm⁻¹ from zero, the shares of the heat are 81, 5, 0, 2, 1, 3, 0, 0 and 7%. By branch, counted from the lowest at each wavevector, the first 6 carry 32, 22, 21, 3, 1 and 2%, and the other 18 together 19%.", "These are the 8 modes with the largest shares of the heat on this mesh of 1,323 wavevectors, each with its number of equivalent wavevectors, its frequency, speed and lifetime, and their joint share: branch 1 at q = (1/7, 0, 0), ×6, 12 cm⁻¹, 1.7 km/s, 14 ps, 4.0%; branch 3 at q = (1/7, 0, 0), ×6, 28 cm⁻¹, 3.5 km/s, 2.6 ps, 3.2%; branch 3 at q = (1/7, 0, 1/9), ×6, 33 cm⁻¹, 3.4 km/s, 2.9 ps, 2.6%; branch 2 at q = (1/7, 0, 0), ×6, 16 cm⁻¹, 2.2 km/s, 5.0 ps, 2.4%; branch 3 at q = (0, 1/7, 1/9), ×6, 29 cm⁻¹, 3.1 km/s, 3.0 ps, 2.2%; branch 1 at q = (0, 0, 1/9), ×2, 9 cm⁻¹, 1.6 km/s, 33 ps, 1.9%; branch 2 at q = (0, 0, 1/9), ×2, 9 cm⁻¹, 1.6 km/s, 33 ps, 1.9%; branch 3 at q = (0, 0, 1/9), ×2, 21 cm⁻¹, 3.9 km/s, 4.8 ps, 1.6%. The modes nearest Γ also stand for the longer waves that the mesh misses, so their shares, and those of the lowest frequencies, depend on the mesh. The four-phonon rates are sampled at random, so the lifetime and share of a mode that is scattered mostly that way can be far off.", "It would be 181% higher without four-phonon scattering, the same with one isotope of each element, and the same by relaxation times. The rise without four-phonon scattering is more than those collisions' share suggests, partly since it rests on modes with little other scattering, which are sampled coarsely. Tunnelling between modes gives 43% of it, or 0.28 W/(m K), which is left out of the shares of the heat above. Our own correction for the longest sound waves, which phono3py's mesh samples poorly, gives 6% of the conductivity. In grains of 100 nm, whose walls scatter every phonon, it is 0.63 W/(m K), or 97% as much. That includes 0.28 W/(m K) of tunnelling, which was calculated again with the walls' scattering added to the modes' widths. Of the heat in those grains, tunnelling aside, half is carried below 46 cm⁻¹ and nine tenths below 556, and the lowest three branches carry 74%. With tunnelling, the conductivity within such a grain is 0.61 W/(m K) along a, 0.61 along b and 0.67 along c. Tunnelling isn't calculated again for the mean values without four-phonon scattering and with one isotope of each element, but is held at 0.28 W/(m K).", "By the fitted force constants, the lowest optical mode at Γ is 58 cm⁻¹, moving the atoms mostly perpendicular to c, with 100% of its kinetic energy on F; and the lowest mode of the waves that double the cell, at q = (0, 1/2, 1), is 45 cm⁻¹, moving the atoms mostly along c, with 64% of its kinetic energy on F, 19% on K and 17% on P. A mode can be low because its atoms are heavy, so these shares needn't show which atom is held most loosely.", "At 300 K its phonons are strongly damped. Heat then also shifts their frequencies, which is left out, and can change the value by a third or more. The widths and the four-phonon share may be too high, and the conductivity too low, since the crystal has stiff bonds, with phonons up to 908 cm⁻¹, and where such bonds swing, as in a molecular ion, this method can overstate four-phonon scattering.", "A separate calculation of its harmonic spectrum, by frozen waves, found no imaginary mode at its own wavevectors."]}, "run_times": {"this_property": ["Drawing of randomly displaced supercells: 1 s on 4 vCPUs (Intel Xeon).", "r²SCAN single point, 174 runs: from 6 s (24 atoms, 2×2×2 k-mesh) to 22 s (40 atoms, 12 k-points) on 4 vCPUs (AMD EPYC), summing to 36 min.", "r²SCAN DFPT permittivity and Born charges with their ground state (8 atoms, 100 k-points, further k-points of its own for the field's response): 9 s on 16 vCPUs (AMD EPYC).", "phono3py and FourPhonon, phonon Boltzmann transport with three-phonon scattering and randomly sampled four-phonon processes, after a fit of force constants to given forces (8 atoms, 1,323 three-phonon q-points): 2.9 min on 16 vCPUs (Intel Xeon).", "Together these used 3.2 vCPU-hours."]}}